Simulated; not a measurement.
{"formula": "MgTe", "space_group": "Pm-3n", "property": "relaxed structure and formation energy", "method": {"name": "r²SCAN+rVV10", "program": "dft"}, "notes": ["A learned potential took the relaxation's first steps, and DFT finished it. No distortion of lower symmetry was looked for, except any that an order of spins or orbitals brings, so the crystal may be unstable against one.", "The values with spin–orbit coupling rest on a further run, with no atom moved. All the others leave it out.", "The hull is built from a list of measured and predicted phases of these elements, in the same method. Most of those were relaxed by a learned potential and then loosely by DFT, which in a few left the potential's cell as it was.", "The formation energy is relative to hcp Mg and trigonal Te.", "The gap in r²SCAN+rVV10 is typically 20 to 30% too narrow, by our tests.", "With spin–orbit coupling a gap in r²SCAN+rVV10 is usually too narrow, so it needn't be nearer the real one than the gap without."], "values": {"formation_energy_eV_per_atom": -0.891, "energy_above_hull_meV_per_atom": 138, "cohesive_energy_eV_per_atom": 3.05, "band_gap_eV": 2.69, "gap_is_direct": true, "least_direct_gap_eV": 2.69, "density_g_per_cm3": 3.04, "volume_Å3_per_atom": 41.46, "magnetic_order": "none", "formation_energy_with_spin_orbit_eV_per_atom": -0.882, "band_gap_with_spin_orbit_eV": 2.59, "least_direct_gap_with_spin_orbit_eV": 2.59, "dimensions_of_bonding": 3, "is_polar": false, "nearest_neighbours_Å": {"Mg–Te": 2.8}, "neighbours": {"Mg": "4 Te at 2.80 Å [MgTe₄ tetrahedron, angles 90 to 120°]", "Te": "4 Mg at 2.80 Å"}, "shortest_distances_of_other_pairs_Å": {"Mg–Mg": 3.96}, "lowest_mixture_of_other_formulas": [{"formula": "MgTe2", "space_group": "Pa-3", "share_of_atoms": 0.75, "formation_energy_eV_per_atom": -0.716, "structure_is_from": "the Materials Project"}, {"formula": "Mg", "share_of_atoms": 0.25}], "energy_above_that_mixture_meV_per_atom": -354}, "measured": ["Measured on MgTe (phase not stated): band gap 3.49 eV.", "Measured on MgTe (F-43m): band gap 3.5 eV (quoted in the Experimental column of Table 1).", "Measured on MgTe (phase not stated): band gap 3.6 eV.", "Measured on MgTe (zincblende, F-43m): band gap 3.4 eV (direct, low temperature).", "Measured on MgTe (phase not stated): cohesive energy 2.86 eV per atom (heats of formation).", "Measured on MgTe (phase not stated): cohesive energy 571 kJ/mol (heats of formation).", "Measured on MgTe (phase not stated): density 3.86 g/cm³ (hexagonal).", "Measured on MgTe (hexagonal, P63mc): density 3.86 g/cm³.", "Measured on MgTe (wurtzite, P63mc): density 3.85 g/cm³.", "Measured on MgTe (P63mc): formation enthalpy -208 kJ/mol (powder, tabulated experimental enthalpy).", "Measured on MgTe (wurtzite (B4), P63mc): formation enthalpy -208 kJ/mol (298 K).", "Measured on MgTe (phase not stated): formation enthalpy -50 kcal/mol (298 K).", "Measured on MgTe (P63mc): volume 32.42 Å³/atom (diffraction).", "Measured on MgTe (P63mc): volume 33.00 Å³/atom (diffraction)."], "structure": {"cell": {"a": 7.924}, "sites": [["Mg", "6c", 0.25, 0, 0.5], ["Te", "6d", 0.25, 0.5, 0]], "relaxed_in": "r²SCAN+rVV10", "before_relaxation": {"source": "a calculated one from the Alexandria database", "space_group": "Pm-3n", "cell": {"a": 8.007}, "sites": [["Mg", "6c", 0.25, 0, 0.5], ["Te", "6d", 0.25, 0.5, 0]]}}, "notes_on_the_results": {"notes": ["Through its 4 Te, Mg shares edges with 2 Mg, and corners with 8 Mg (Mg–Te–Mg 120°).", "The crystal lies 138 meV per atom above another structure of this formula, a measured one (COD 1538744) in space group P6_3mc. That structure has a formation energy of −1.029 eV per atom and 33.2 Å³ per atom, and is listed with 4 atoms in its primitive cell. On its own mesh of k-points, that structure's gap is 3.2 eV in r²SCAN+rVV10.", "No moments survive from a start with parallel spins.", "The band gap is direct, at Γ."], "on_the_method": {"known_error": "On compounds with a large volume per atom in our tests, it missed measured formation enthalpies by 0.06 eV per atom and volumes by 1.7% on average. Its competing phases and elements may have used any of our builds. Put on one zero, their energies agreed within 0.13 meV per atom in nine of ten, but about one magnetic run in fifty ended in another state."}}, "run_times": {"relaxation_and_ground_state": ["The learned potential PET-MAD, first guess at the structure, which DFT may not use (12 atoms): 8 s on 4 vCPUs (AMD EPYC).", "r²SCAN+rVV10 single point, 2 runs (12 atoms, 3×3×3 k-mesh): 10 s and 12 s (spin-polarised) on 4 vCPUs (Intel Xeon).", "r²SCAN+rVV10 relaxation (12 atoms, 3×3×3 k-mesh, 4 steps): 15 s on 4 vCPUs (Intel Xeon).", "r²SCAN+rVV10 relaxation (12 atoms, 5×5×5 k-mesh, 2 steps): 6 s on 16 vCPUs (AMD EPYC).", "r²SCAN+rVV10 single point with band energies, 2 runs (12 atoms, 3×3×3 k-mesh): 10 s (bands at 2 k-points) and 18 s (bands at 18 k-points) on 4 vCPUs (Intel Xeon).", "r²SCAN+rVV10+SOC single point with band energies, 3 runs (12 atoms, 3×3×3 k-mesh): from 8 s (with a search for the band edges over many further k-points) to 17 s (bands at 7 k-points) on 16 vCPUs, summing to 40 s.", "Together these used 17 vCPU-minutes."]}}